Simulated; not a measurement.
{"formula": "Li2In2GeSe6", "space_group": "Cc", "property": "formation and cohesive energy", "units": {"formation energy": "eV per atom", "cohesive energy": "eV per atom"}, "notes": ["The measured volume is a single paper's, mostly at room temperature, and other papers' can differ from it by 1 or 2%.", "These energies are for 0 K, without zero-point motion, and without spin–orbit coupling unless their method names it.", "The starting structure is a measured one from the Crystallography Open Database, with 22 atoms in the primitive cell.", "A method without structure_from relaxed the crystal itself. Its time sums all of its runs on this crystal, with any search of magnetic orders. A method with structure_from starts from that ground state, whose runs its time leaves out, and so does one with relaxed_again_from, which then relaxes the crystal by its own method. Runs on elements and free atoms, which many crystals share, are mostly left out too. Machines differ, so like runs' times can differ severalfold. K-points are counted before symmetry."], "calculated": {"the local density approximation": [{"method": "LDA", "program": "our DFT code", "notes": ["Its PAW files were made for PBE, and in tests two programs' LDA formation energies typically differed by 0.01 eV per atom, and by 0.02 in oxides."], "values": {"formation energy": -0.664}, "volume_above_measured_percent": -5.3, "vCPU_hours": 0.46, "longest_run": "Our DFT code, LDA single point (22 atoms, 18 k-points, spin-polarised): 49 s on 4 vCPUs (Intel Xeon)"}], "GGAs": [{"method": "AM05", "program": "VASP 6.6.1", "values": {"formation energy": -0.679}, "volume_above_measured_percent": 2.4}, {"method": "BLYP", "program": "our DFT code", "values": {"formation energy": -0.733}, "volume_above_measured_percent": 14.9, "vCPU_hours": 0.36, "longest_run": "Our DFT code, BLYP single point (22 atoms, 64 k-points): 48 s on 4 vCPUs (AMD EPYC)"}, {"method": "PBE", "program": "VASP 6.6.1", "values": {"formation energy": -0.695}, "volume_above_measured_percent": 6.1}, {"method": "PBE", "program": "our DFT code", "values": {"formation energy": -0.697}, "volume_above_measured_percent": 6.1, "vCPU_hours": 0.39, "longest_run": "Our DFT code, PBE single point (22 atoms, 64 k-points): 45 s on 4 vCPUs (AMD EPYC)"}, {"method": "PBEsol", "program": "our DFT code", "values": {"formation energy": -0.669}, "volume_above_measured_percent": -0.9, "vCPU_hours": 0.44, "longest_run": "Our DFT code, PBEsol single point (22 atoms, 18 k-points, spin-polarised): 51 s on 4 vCPUs (Intel Xeon)"}, {"method": "PBEsol", "program": "VASP 6.6.1", "values": {"formation energy": -0.667}, "volume_above_measured_percent": -1.0}, {"method": "revPBE", "program": "our DFT code", "values": {"formation energy": -0.675}, "volume_above_measured_percent": 11.5, "vCPU_hours": 0.52, "longest_run": "Our DFT code, revPBE single point (22 atoms, 18 k-points, spin-polarised): 52 s on 4 vCPUs (Intel Xeon)"}, {"method": "RPBE", "program": "our DFT code", "values": {"formation energy": -0.67}, "volume_above_measured_percent": 13.0, "vCPU_hours": 0.56, "longest_run": "Our DFT code, RPBE single point (22 atoms, 18 k-points, spin-polarised): 52 s on 4 vCPUs (Intel Xeon)"}], "GGAs with dispersion forces": [{"method": "BEEF-vdW", "program": "VASP 6.6.1", "values": {"formation energy": -0.702}, "volume_above_measured_percent": 7.4}, {"method": "optB86b-vdW", "program": "VASP 6.6.1", "values": {"formation energy": -0.679}, "volume_above_measured_percent": 0.8}, {"method": "optB88-vdW", "program": "VASP 6.6.1", "values": {"formation energy": -0.702}, "volume_above_measured_percent": 2.6}, {"method": "PBE+D3", "program": "our DFT code", "values": {"formation energy": -0.679}, "volume_above_measured_percent": -2.1, "vCPU_hours": 0.36, "longest_run": "Our DFT code, PBE+D3 single point (22 atoms, 75 k-points): 48 s on 4 vCPUs (AMD EPYC)"}, {"method": "rev-vdW-DF2", "program": "VASP 6.6.1", "values": {"formation energy": -0.677}, "volume_above_measured_percent": 1.3}, {"method": "revPBE+D3", "program": "our DFT code", "values": {"formation energy": -0.675}, "volume_above_measured_percent": -5.2, "vCPU_hours": 0.41, "longest_run": "Our DFT code, revPBE+D3 single point (22 atoms, 75 k-points): 48 s on 4 vCPUs (AMD EPYC)"}, {"method": "rVV10", "program": "VASP 6.6.1", "values": {"formation energy": -0.661}, "volume_above_measured_percent": 4.1}, {"method": "vdW-DF-cx", "program": "VASP 6.6.1", "values": {"formation energy": -0.664}, "volume_above_measured_percent": -0.6}, {"method": "vdW-DF2", "program": "VASP 6.6.1", "values": {"formation energy": -0.708}, "volume_above_measured_percent": 13.0}, {"method": "vdW-DF3-opt2", "program": "VASP 6.6.1", "values": {"formation energy": -0.67}, "volume_above_measured_percent": 0.2}], "meta-GGAs": [{"method": "LAK", "program": "VASP 6.6.1", "values": {"formation energy": -0.846}, "volume_above_measured_percent": 7.8}, {"method": "MS2", "program": "VASP 6.6.1", "values": {"formation energy": -0.727}, "volume_above_measured_percent": 1.5}, {"method": "r²SCAN", "program": "our DFT code", "values": {"formation energy": -0.841, "cohesive energy": 3.29}, "volume_above_measured_percent": 3.3, "vCPU_hours": 0.47, "longest_run": "Our DFT code, r²SCAN single point (22 atoms, 18 k-points, spin-polarised): 63 s on 4 vCPUs (Intel Xeon)"}, {"method": "r²SCAN", "program": "VASP 6.6.1", "values": {"formation energy": -0.84, "cohesive energy": 3.29}, "volume_above_measured_percent": 3.3}, {"method": "r²SCAN", "program": "ABINIT 10.8.3", "values": {"formation energy": -0.837}, "volume_above_measured_percent": 3.2}, {"method": "r²SCAN+D3", "program": "our DFT code", "values": {"formation energy": -0.837}, "volume_above_measured_percent": 0.0, "vCPU_hours": 0.69, "longest_run": "Our DFT code, r²SCAN+D3 single point (22 atoms, 18 k-points, spin-polarised): 62 s on 4 vCPUs (Intel Xeon)"}, {"method": "r²SCAN+D4", "program": "our DFT code", "values": {"formation energy": -0.833}, "volume_above_measured_percent": 1.1, "vCPU_hours": 0.61, "longest_run": "Our DFT code, r²SCAN+D4 single point (22 atoms, 18 k-points, spin-polarised): 64 s on 4 vCPUs (Intel Xeon)"}, {"method": "r²SCAN+rVV10", "program": "our DFT code", "values": {"formation energy": -0.823, "cohesive energy": 3.44}, "volume_above_measured_percent": 0.3, "vCPU_hours": 0.59, "longest_run": "Our DFT code, r²SCAN+rVV10 single point with band energies (22 atoms, 18 k-points, bands at 54 k-points): 32 s on 16 vCPUs (Intel Xeon)"}, {"method": "SCAN", "program": "VASP 6.6.1", "values": {"formation energy": -0.797}, "volume_above_measured_percent": 2.4}], "hybrid functionals": [{"method": "B3LYP", "program": "our DFT code", "values": {"formation energy": -0.842}, "volume_above_measured_percent": 10.4, "vCPU_hours": 2.1, "longest_run": "Our DFT code, B3LYP relaxation (22 atoms, 15 k-points, 7 steps): 2.9 min on 16 vCPUs (Intel Xeon)"}, {"method": "HSE06", "program": "our DFT code", "values": {"formation energy": -0.81}, "volume_above_measured_percent": 3.7, "vCPU_hours": 1.5, "longest_run": "Our DFT code, HSE06 relaxation (22 atoms, 15 k-points, 6 steps): 92 s on 16 vCPUs (AMD EPYC)"}, {"method": "HSE06", "program": "VASP 6.6.1", "values": {"formation energy": -0.814}, "volume_above_measured_percent": 4.0}, {"method": "HSE06+D3", "program": "our DFT code", "values": {"formation energy": -0.806}, "volume_above_measured_percent": -5.2, "vCPU_hours": 1.6, "longest_run": "Our DFT code, HSE06+D3 relaxation (22 atoms, 15 k-points, 7 steps): 2.2 min on 16 vCPUs (Intel Xeon)"}, {"method": "HSEsol", "program": "our DFT code", "values": {"formation energy": -0.807}, "volume_above_measured_percent": -0.7, "vCPU_hours": 6.0, "longest_run": "Our DFT code, HSEsol relaxation (22 atoms, 15 k-points, 5 steps): 15 min on 16 vCPUs (AMD EPYC)"}, {"method": "PBE0", "program": "our DFT code", "values": {"formation energy": -0.823}, "volume_above_measured_percent": 3.4, "vCPU_hours": 1.9, "longest_run": "Our DFT code, PBE0 relaxation (22 atoms, 15 k-points, 6 steps): 2.4 min on 16 vCPUs (Intel Xeon)"}, {"method": "r²SCAN0", "program": "our DFT code", "values": {"formation energy": -0.916}, "volume_above_measured_percent": 2.0, "vCPU_hours": 1.8, "longest_run": "Our DFT code, r²SCAN0 relaxation (22 atoms, 15 k-points, 7 steps): 2.1 min on 16 vCPUs (AMD EPYC)"}, {"method": "r²SCANh", "program": "our DFT code", "values": {"formation energy": -0.872}, "volume_above_measured_percent": 2.7, "vCPU_hours": 1.5, "longest_run": "Our DFT code, r²SCANh relaxation (22 atoms, 15 k-points, 6 steps): 78 s on 16 vCPUs (AMD EPYC)"}]}, "without_a_value": [{"methods": ["revTPSS in VASP"], "why": "Our set-up doesn't run it."}, {"methods": ["r²SCAN-L in VASP"], "why": "Our set-up doesn't run it."}, {"methods": ["OFR2 in VASP"], "why": "Our set-up doesn't run it."}], "notes_on_the_results": {"notes_on_several_methods": [{"methods": ["PBE+D3", "revPBE+D3", "rVV10", "r²SCAN+D3", "r²SCAN+D4", "HSE06+D3"], "note": "Its formation energy is from bcc Li (space group Im-3m), fcc In (space group Fm-3m, not its usual form), Ge (space group Fd-3m) and trigonal Se (space group P3_121)."}]}}